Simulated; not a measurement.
{"material": "amorphous P₀.₆Ta₀.₄O₂.₅ on GaN", "family": "amorphous insulators on GaN and silicon carbide", "design": {"channel": "GaN", "host": "P", "guest": "Ta", "share": 0.4, "nitrogen": 0}, "what": "one periodic stack of amorphous P₀.₆Ta₀.₄O₂.₅ and GaN(0001), with two interfaces", "formula": "Ga120Ta12H18N120O84P18", "method": "Quenched from the melt with the learned potential PET-MAD, and partly relaxed in r²SCAN with the channel's inner planes held. The barriers use this stack's line-up, HSE06 edges for the channel, and dielectric-dependent PBE0 edges for the vibrating glass. The channel is two mirrored halves, whose backs are capped with hydrogen and face each other across a gap.", "check_against_measurements": {"summary": "Barriers for holes were compared with 18 photoemission values from three groups, mostly of simple oxides on GaN. A change of insulator within one group's values was 0.63 eV off, against 1.03 eV for predicting no change, but among the metal oxides alone it was hardly better than predicting no change. Barriers for electrons failed the same check (1.6 eV off, no better than no change), and oxynitrides, the interface's own dipole and the other properties are unchecked.", "properties": {"barrier for holes": {"bar": "missed, with an error in a change of 0.63 eV, where 0.5 was allowed and predicting no change gives 1.03", "least_change_taken_as_resolved": "0.65 eV"}}, "failed": {"barrier for electrons": "an error in a change of 1.63 eV, against a bar of 0.50 and 1.60 for predicting no change"}}, "caveats": ["The hybrid's gaps of these glasses can miss those of real films by about 2 eV either way. Silica's is 9.9 eV against a measured 8.9 (Afanas'ev and Stesmans, 2000), and MgO's barriers on GaN are 2.3 eV for holes and 0.1 for electrons, against a measured 1.2 and 2.8 (Supardan and colleagues, 2019)."], "caution": "Some of these results are doubtful; see the notes after them.", "quench_ps": 13.8, "barriers_ev": {"electrons": 2.903, "holes": 0.609}, "r2scan_gap_at_one_k_point_ev": 1.064, "largest_force_left_ev_angstrom": 0.127, "structure_from_learned_potential": {"lattice_angstrom": [[9.567, 5.524, 0.0], [-9.567, 5.524, 0.0], [0.0, 0.0, 46.474]], "sites_fractional": [["Ga", 0.9928, 0.4986, 0.6062], ["Ga", 0.1723, 0.8316, 0.6043], ["Ga", 0.0027, 0.0009, 0.603], ["Ga", 0.1666, 0.3328, 0.6063], ["Ga", 0.3252, 0.6615, 0.6026], ["Ga", 0.3318, 0.1702, 0.6054], ["Ga", 0.5013, 0.5009, 0.601], ["Ga", 0.6573, 0.8305, 0.6024], ["Ga", 0.4987, 0.0013, 0.5974], ["Ga", 0.6614, 0.329, 0.6023], ["Ga", 0.8299, 0.6729, 0.6032], ["Ga", 0.8342, 0.1687, 0.6023], ["N", 0.1578, 0.6618, 0.5894], ["N", 0.3322, 0.0039, 0.5904], ["N", 0.1651, 0.1675, 0.5901], ["N", 0.3317, 0.498, 0.5904], ["N", 0.4897, 0.8308, 0.5883], ["N", 0.4969, 0.3309, 0.5893], ["N", 0.6652, 0.6701, 0.5883], ["N", 0.8312, 0.9977, 0.5912], ["N", 0.6669, 0.1647, 0.5877], ["N", 0.8269, 0.5016, 0.5911], ["N", 0.0047, 0.8334, 0.5908], ["N", 0.0025, 0.3373, 0.5911], ["Ga", 0.1647, 0.6656, 0.5479], ["Ga", 0.3316, 0.0008, 0.5475], ["Ga", 0.1668, 0.1676, 0.5482], ["Ga", 0.3323, 0.499, 0.548], ["Ga", 0.4985, 0.8319, 0.5465], ["Ga", 0.4992, 0.3323, 0.5476], ["Ga", 0.6668, 0.6669, 0.5469], ["Ga", 0.8333, 0.9998, 0.5481], ["Ga", 0.6677, 0.1673, 0.5462], ["Ga", 0.8332, 0.5006, 0.5484], ["Ga", 0.001, 0.8331, 0.5481], ["Ga", 0.0019, 0.3353, 0.5486], ["N", 0.0, 0.5, 0.5341], ["N", 0.1667, 0.8333, 0.5341], ["N", 0.0, 0.0, 0.5341], ["N", 0.1667, 0.3333, 0.5341], ["N", 0.3333, 0.6667, 0.5341], ["N", 0.3333, 0.1667, 0.5341], ["N", 0.5, 0.5, 0.5341], ["N", 0.6667, 0.8333, 0.5341], ["N", 0.5, 0.0, 0.5341], ["N", 0.6667, 0.3333, 0.5341], ["N", 0.8333, 0.6667, 0.5341], ["N", 0.8333, 0.1667, 0.5341], ["Ga", 0.0, 0.5, 0.492], ["Ga", 0.1667, 0.8333, 0.492], ["Ga", 0.0, 0.0, 0.492], ["Ga", 0.1667, 0.3333, 0.492], ["Ga", 0.3333, 0.6667, 0.492], ["Ga", 0.3333, 0.1667, 0.492], ["Ga", 0.5, 0.5, 0.492], ["Ga", 0.6667, 0.8333, 0.492], ["Ga", 0.5, 0.0, 0.492], ["Ga", 0.6667, 0.3333, 0.492], ["Ga", 0.8333, 0.6667, 0.492], ["Ga", 0.8333, 0.1667, 0.492], ["N", 0.1667, 0.6667, 0.4782], ["N", 0.3333, 1.0, 0.4782], ["N", 0.1667, 0.1667, 0.4782], ["N", 0.3333, 0.5, 0.4782], ["N", 0.5, 0.8333, 0.4782], ["N", 0.5, 0.3333, 0.4782], ["N", 0.6667, 0.6667, 0.4782], ["N", 0.8333, 1.0, 0.4782], ["N", 0.6667, 0.1667, 0.4782], ["N", 0.8333, 0.5, 0.4782], ["N", 0.0, 0.8333, 0.4782], ["N", 1.0, 0.3333, 0.4782], ["Ga", 0.1667, 0.6667, 0.4361], ["Ga", 0.3333, 1.0, 0.4361], ["Ga", 0.1667, 0.1667, 0.4361], ["Ga", 0.3333, 0.5, 0.4361], ["Ga", 0.5, 0.8333, 0.4361], ["Ga", 0.5, 0.3333, 0.4361], ["Ga", 0.6667, 0.6667, 0.4361], ["Ga", 0.8333, 1.0, 0.4361], ["Ga", 0.6667, 0.1667, 0.4361], ["Ga", 0.8333, 0.5, 0.4361], ["Ga", 0.0, 0.8333, 0.4361], ["Ga", 1.0, 0.3333, 0.4361], ["N", 0.0, 0.5, 0.4223], ["N", 0.1667, 0.8333, 0.4223], ["N", 0.0, 0.0, 0.4223], ["N", 0.1667, 0.3333, 0.4223], ["N", 0.3333, 0.6667, 0.4223], ["N", 0.3333, 0.1667, 0.4223], ["N", 0.5, 0.5, 0.4223], ["N", 0.6667, 0.8333, 0.4223], ["N", 0.5, 0.0, 0.4223], ["N", 0.6667, 0.3333, 0.4223], ["N", 0.8333, 0.6667, 0.4223], ["N", 0.8333, 0.1667, 0.4223], ["Ga", 0.0, 0.5, 0.3802], ["Ga", 0.1667, 0.8333, 0.3802], ["Ga", 0.0, 0.0, 0.3802], ["Ga", 0.1667, 0.3333, 0.3802], ["Ga", 0.3333, 0.6667, 0.3802], ["Ga", 0.3333, 0.1667, 0.3802], ["Ga", 0.5, 0.5, 0.3802], ["Ga", 0.6667, 0.8333, 0.3802], ["Ga", 0.5, 0.0, 0.3802], ["Ga", 0.6667, 0.3333, 0.3802], ["Ga", 0.8333, 0.6667, 0.3802], ["Ga", 0.8333, 0.1667, 0.3802], ["N", 0.1667, 0.6667, 0.3664], ["N", 0.3333, 1.0, 0.3664], ["N", 0.1667, 0.1667, 0.3664], ["N", 0.3333, 0.5, 0.3664], ["N", 0.5, 0.8333, 0.3664], ["N", 0.5, 0.3333, 0.3664], ["N", 0.6667, 0.6667, 0.3664], ["N", 0.8333, 1.0, 0.3664], ["N", 0.6667, 0.1667, 0.3664], ["N", 0.8333, 0.5, 0.3664], ["N", 0.0, 0.8333, 0.3664], ["N", 1.0, 0.3333, 0.3664], ["H", 0.3333, 1.0, 0.3445], ["H", 0.1667, 0.1667, 0.3445], ["H", 0.3333, 0.5, 0.3445], ["H", 0.5, 0.8333, 0.3445], ["H", 0.6667, 0.6667, 0.3445], ["H", 0.6667, 0.1667, 0.3445], ["H", 0.8333, 0.5, 0.3445], ["H", 0.0, 0.8333, 0.3445], ["H", 1.0, 0.3333, 0.3445], ["Ga", 0.0035, 0.5007, 0.001], ["Ga", 0.1694, 0.8401, 0.0018], ["Ga", 0.0013, 0.0017, 0.0019], ["Ga", 0.1758, 0.3327, 0.9984], ["Ga", 0.3309, 0.6687, 0.9988], ["Ga", 0.3345, 0.1665, 0.0028], ["Ga", 0.508, 0.5078, 0.0022], ["Ga", 0.6759, 0.8396, 0.9991], ["Ga", 0.5021, 0.001, 0.9989], ["Ga", 0.6646, 0.3369, 0.9996], ["Ga", 0.8405, 0.6704, 0.0001], ["Ga", 0.838, 0.1679, 0.0004], ["N", 0.1676, 0.67, 0.0141], ["N", 0.3408, 0.0043, 0.0154], ["N", 0.1681, 0.1679, 0.0148], ["N", 0.3367, 0.5049, 0.0127], ["N", 0.5025, 0.8322, 0.0119], ["N", 0.5008, 0.337, 0.0149], ["N", 0.6758, 0.6748, 0.0144], ["N", 0.835, 0.0029, 0.0157], ["N", 0.6694, 0.1705, 0.012], ["N", 0.8349, 0.4982, 0.0136], ["N", 0.0026, 0.8372, 0.0151], ["N", 0.0079, 0.334, 0.013], ["Ga", 0.1671, 0.6672, 0.056], ["Ga", 0.3347, 0.0005, 0.0565], ["Ga", 0.1664, 0.167, 0.0563], ["Ga", 0.3332, 0.5006, 0.0554], ["Ga", 0.5006, 0.833, 0.0549], ["Ga", 0.5004, 0.3338, 0.0564], ["Ga", 0.6688, 0.669, 0.056], ["Ga", 0.8332, 1.0, 0.0565], ["Ga", 0.6668, 0.1671, 0.055], ["Ga", 0.8334, 0.4997, 0.0557], ["Ga", 0.0002, 0.8338, 0.0564], ["Ga", 0.0013, 0.3328, 0.0554], ["N", 0.0, 0.5, 0.0697], ["N", 0.1667, 0.8333, 0.0697], ["N", 0.0, 0.0, 0.0697], ["N", 0.1667, 0.3333, 0.0697], ["N", 0.3333, 0.6667, 0.0697], ["N", 0.3333, 0.1667, 0.0697], ["N", 0.5, 0.5, 0.0697], ["N", 0.6667, 0.8333, 0.0697], ["N", 0.5, 0.0, 0.0697], ["N", 0.6667, 0.3333, 0.0697], ["N", 0.8333, 0.6667, 0.0697], ["N", 0.8333, 0.1667, 0.0697], ["Ga", 0.0, 0.5, 0.1118], ["Ga", 0.1667, 0.8333, 0.1118], ["Ga", 0.0, 0.0, 0.1118], ["Ga", 0.1667, 0.3333, 0.1118], ["Ga", 0.3333, 0.6667, 0.1118], ["Ga", 0.3333, 0.1667, 0.1118], ["Ga", 0.5, 0.5, 0.1118], ["Ga", 0.6667, 0.8333, 0.1118], ["Ga", 0.5, 0.0, 0.1118], ["Ga", 0.6667, 0.3333, 0.1118], ["Ga", 0.8333, 0.6667, 0.1118], ["Ga", 0.8333, 0.1667, 0.1118], ["N", 0.1667, 0.6667, 0.1255], ["N", 0.3333, 1.0, 0.1255], ["N", 0.1667, 0.1667, 0.1255], ["N", 0.3333, 0.5, 0.1255], ["N", 0.5, 0.8333, 0.1255], ["N", 0.5, 0.3333, 0.1255], ["N", 0.6667, 0.6667, 0.1255], ["N", 0.8333, 1.0, 0.1255], ["N", 0.6667, 0.1667, 0.1255], ["N", 0.8333, 0.5, 0.1255], ["N", 0.0, 0.8333, 0.1255], ["N", 1.0, 0.3333, 0.1255], ["Ga", 0.1667, 0.6667, 0.1677], ["Ga", 0.3333, 1.0, 0.1677], ["Ga", 0.1667, 0.1667, 0.1677], ["Ga", 0.3333, 0.5, 0.1677], ["Ga", 0.5, 0.8333, 0.1677], ["Ga", 0.5, 0.3333, 0.1677], ["Ga", 0.6667, 0.6667, 0.1677], ["Ga", 0.8333, 1.0, 0.1677], ["Ga", 0.6667, 0.1667, 0.1677], ["Ga", 0.8333, 0.5, 0.1677], ["Ga", 0.0, 0.8333, 0.1677], ["Ga", 1.0, 0.3333, 0.1677], ["N", 0.0, 0.5, 0.1814], ["N", 0.1667, 0.8333, 0.1814], ["N", 0.0, 0.0, 0.1814], ["N", 0.1667, 0.3333, 0.1814], ["N", 0.3333, 0.6667, 0.1814], ["N", 0.3333, 0.1667, 0.1814], ["N", 0.5, 0.5, 0.1814], ["N", 0.6667, 0.8333, 0.1814], ["N", 0.5, 0.0, 0.1814], ["N", 0.6667, 0.3333, 0.1814], ["N", 0.8333, 0.6667, 0.1814], ["N", 0.8333, 0.1667, 0.1814], ["Ga", 0.0, 0.5, 0.2235], ["Ga", 0.1667, 0.8333, 0.2235], ["Ga", 0.0, 0.0, 0.2235], ["Ga", 0.1667, 0.3333, 0.2235], ["Ga", 0.3333, 0.6667, 0.2235], ["Ga", 0.3333, 0.1667, 0.2235], ["Ga", 0.5, 0.5, 0.2235], ["Ga", 0.6667, 0.8333, 0.2235], ["Ga", 0.5, 0.0, 0.2235], ["Ga", 0.6667, 0.3333, 0.2235], ["Ga", 0.8333, 0.6667, 0.2235], ["Ga", 0.8333, 0.1667, 0.2235], ["N", 0.1667, 0.6667, 0.2373], ["N", 0.3333, 1.0, 0.2373], ["N", 0.1667, 0.1667, 0.2373], ["N", 0.3333, 0.5, 0.2373], ["N", 0.5, 0.8333, 0.2373], ["N", 0.5, 0.3333, 0.2373], ["N", 0.6667, 0.6667, 0.2373], ["N", 0.8333, 1.0, 0.2373], ["N", 0.6667, 0.1667, 0.2373], ["N", 0.8333, 0.5, 0.2373], ["N", 0.0, 0.8333, 0.2373], ["N", 1.0, 0.3333, 0.2373], ["H", 0.3333, 1.0, 0.2593], ["H", 0.1667, 0.1667, 0.2593], ["H", 0.3333, 0.5, 0.2593], ["H", 0.5, 0.8333, 0.2593], ["H", 0.6667, 0.6667, 0.2593], ["H", 0.6667, 0.1667, 0.2593], ["H", 0.8333, 0.5, 0.2593], ["H", 0.0, 0.8333, 0.2593], ["H", 1.0, 0.3333, 0.2593], ["O", 0.2618, 0.6182, 0.6404], ["O", 0.0991, 0.4324, 0.7593], ["O", 0.2077, 0.7007, 0.7562], ["O", 0.2379, 0.834, 0.6421], ["O", 0.8158, 0.1837, 0.7436], ["O", 0.0906, 0.8785, 0.7303], ["O", 0.9442, 0.4952, 0.6445], ["P", 0.856, 0.0158, 0.9498], ["O", 0.826, 0.2021, 0.6406], ["Ta", 0.919, 0.4938, 0.6843], ["O", 0.0132, 0.9869, 0.6435], ["O", 0.5798, 0.3893, 0.8322], ["P", 0.1497, 0.5769, 0.9413], ["O", 0.9575, 0.5018, 0.8422], ["O", 0.1957, 0.8828, 0.9643], ["O", 0.017, 0.2996, 0.8739], ["O", 0.7185, 0.6157, 0.8021], ["P", 0.5917, 0.4493, 0.9439], ["O", 0.2095, 0.3367, 0.8051], ["Ta", 0.8824, 0.0946, 0.877], ["O", 0.746, 0.5173, 0.6816], ["O", 0.3293, 0.5822, 0.7813], ["O", 0.4262, 0.3722, 0.6898], ["P", 0.2377, 0.0147, 0.7208], ["O", 0.9092, 0.4885, 0.9003], ["Ta", 0.2082, 0.1722, 0.7804], ["O", 0.9878, 0.0209, 0.9628], ["O", 0.0296, 0.4828, 0.9619], ["O", 0.3865, 0.7916, 0.6782], ["O", 0.1527, 0.4927, 0.9159], ["P", 0.9505, 0.769, 0.7169], ["O", 0.8858, 0.6718, 0.9629], ["O", 0.4146, 0.8546, 0.8481], ["O", 0.1178, 0.6901, 0.9293], ["O", 0.7252, 0.8786, 0.96], ["O", 0.4703, 0.5016, 0.8063], ["O", 0.0558, 0.7382, 0.8175], ["O", 0.5979, 0.0418, 0.6618], ["O", 0.3191, 0.178, 0.6443], ["O", 0.9368, 0.8044, 0.7788], ["O", 0.5389, 0.5079, 0.6394], ["P", 0.9907, 0.5691, 0.8123], ["O", 0.8235, 0.7605, 0.7303], ["O", 0.9459, 0.788, 0.9047], ["O", 0.0594, 0.1683, 0.7623], ["O", 0.7407, 0.1178, 0.8787], ["O", 0.7176, 0.8463, 0.8084], ["P", 0.4305, 0.2566, 0.8388], ["O", 0.0851, 0.049, 0.8713], ["O", 0.9622, 0.8228, 0.6845], ["O", 0.8736, 0.0288, 0.9175], ["O", 0.1309, 0.5698, 0.8045], ["O", 0.6248, 0.2587, 0.6393], ["P", 0.0127, 0.8455, 0.8069], ["Ta", 0.7329, 0.7598, 0.7707], ["O", 0.5738, 0.6426, 0.7558], ["Ta", 0.3275, 0.9082, 0.9362], ["P", 0.3109, 0.8177, 0.8707], ["O", 0.5849, 0.8071, 0.6385], ["P", 0.7013, 0.1973, 0.6569], ["O", 0.1864, 0.0795, 0.6974], ["O", 0.1273, 0.6519, 0.6811], ["O", 0.2902, 0.6605, 0.9582], ["O", 0.5674, 0.5442, 0.9642], ["O", 0.8161, 0.7355, 0.6412], ["O", 0.1752, 0.3137, 0.6455], ["P", 0.1871, 0.5796, 0.7724], ["O", 0.9027, 0.071, 0.8329], ["O", 0.9455, 0.6302, 0.7161], ["O", 0.348, 0.2873, 0.8617], ["O", 0.3603, 0.2174, 0.8093], ["O", 0.9879, 0.4032, 0.7071], ["O", 0.2238, 0.895, 0.8717], ["O", 0.7584, 0.2873, 0.6836], ["O", 0.427, 0.1312, 0.853], ["O", 0.7962, 0.913, 0.6721], ["O", 0.3234, 0.1708, 0.9636], ["P", 0.2939, 0.2585, 0.9425], ["O", 0.8847, 0.5098, 0.7901], ["O", 0.3661, 0.8268, 0.9026], ["O", 0.1956, 0.6545, 0.8691], ["O", 0.4458, 0.361, 0.9286], ["O", 0.5844, 0.3793, 0.7764], ["Ta", 0.5837, 0.8573, 0.6765], ["O", 0.2388, 0.3408, 0.9596], ["P", 0.8162, 0.9106, 0.8336], ["Ta", 0.2558, 0.0893, 0.881], ["O", 0.3366, 0.3643, 0.7621], ["O", 0.2675, 0.1016, 0.7489], ["O", 0.6946, 0.5288, 0.9202], ["O", 0.8458, 0.1428, 0.9612], ["O", 0.6357, 0.3565, 0.9604], ["Ta", 0.2491, 0.2452, 0.6734], ["O", 0.2108, 0.1877, 0.9161], ["O", 0.6507, 0.964, 0.7125], ["O", 0.9196, 0.8463, 0.832], ["O", 0.3435, 0.0553, 0.9156], ["O", 0.1356, 0.993, 0.8039], ["Ta", 0.0405, 0.4779, 0.8782], ["O", 0.7629, 0.8824, 0.8644], ["O", 0.9147, 0.0824, 0.7145], ["O", 0.5725, 0.684, 0.6899], ["O", 0.4835, 0.9811, 0.9597], ["P", 0.8927, 0.8675, 0.6601], ["Ta", 0.5869, 0.5306, 0.6769], ["P", 0.2485, 0.7227, 0.6606], ["O", 0.3451, 0.9839, 0.7118], ["P", 0.7799, 0.0395, 0.7321], ["O", 0.7594, 0.9399, 0.7566], ["Ta", 0.0251, 0.2815, 0.7307], ["P", 0.5985, 0.4667, 0.8009], ["O", 0.1623, 0.302, 0.7052], ["Ta", 0.9062, 0.6405, 0.924], ["P", 0.3354, 0.4472, 0.7885]]}, "structure_after_r2scan": {"lattice_angstrom": [[9.567, 5.524, 0.0], [-9.567, 5.524, 0.0], [0.0, 0.0, 46.474]], "sites_fractional": [["Ga", 0.993, 0.4959, 0.6066], ["Ga", 0.1728, 0.8293, 0.6045], ["Ga", 0.003, 0.9984, 0.6036], ["Ga", 0.1667, 0.3303, 0.6066], ["Ga", 0.326, 0.6596, 0.6031], ["Ga", 0.3317, 0.1673, 0.6054], ["Ga", 0.5019, 0.4988, 0.6018], ["Ga", 0.6565, 0.8271, 0.6028], ["Ga", 0.5005, 0.0011, 0.5993], ["Ga", 0.6618, 0.3266, 0.6027], ["Ga", 0.8307, 0.6703, 0.6032], ["Ga", 0.8346, 0.1664, 0.6022], ["N", 0.1582, 0.6596, 0.5895], ["N", 0.333, 0.0013, 0.5906], ["N", 0.1645, 0.1647, 0.5901], ["N", 0.3326, 0.4963, 0.5905], ["N", 0.4901, 0.8303, 0.5887], ["N", 0.4972, 0.329, 0.5894], ["N", 0.6655, 0.6674, 0.5884], ["N", 0.831, 0.9947, 0.5913], ["N", 0.6677, 0.163, 0.5875], ["N", 0.8271, 0.4992, 0.591], ["N", 0.0054, 0.8319, 0.5908], ["N", 0.0028, 0.3351, 0.591], ["Ga", 0.1647, 0.6654, 0.5481], ["Ga", 0.3323, 0.0006, 0.5479], ["Ga", 0.1667, 0.1672, 0.5484], ["Ga", 0.3325, 0.4988, 0.5483], ["Ga", 0.4983, 0.8324, 0.547], ["Ga", 0.4993, 0.3322, 0.5478], ["Ga", 0.6667, 0.6666, 0.5472], ["Ga", 0.8333, 0.9993, 0.5483], ["Ga", 0.6673, 0.1667, 0.5464], ["Ga", 0.8331, 0.5002, 0.5485], ["Ga", 0.0012, 0.8331, 0.5483], ["Ga", 0.002, 0.3351, 0.5487], ["N", 0.0, 0.5, 0.5341], ["N", 0.1667, 0.8333, 0.5341], ["N", 0.0, 0.0, 0.5341], ["N", 0.1667, 0.3333, 0.5341], ["N", 0.3333, 0.6667, 0.5341], ["N", 0.3333, 0.1667, 0.5341], ["N", 0.5, 0.5, 0.5341], ["N", 0.6667, 0.8333, 0.5341], ["N", 0.5, 0.0, 0.5341], ["N", 0.6667, 0.3333, 0.5341], ["N", 0.8333, 0.6667, 0.5341], ["N", 0.8333, 0.1667, 0.5341], ["Ga", 0.0, 0.5, 0.492], ["Ga", 0.1667, 0.8333, 0.492], ["Ga", 0.0, 0.0, 0.492], ["Ga", 0.1667, 0.3333, 0.492], ["Ga", 0.3333, 0.6667, 0.492], ["Ga", 0.3333, 0.1667, 0.492], ["Ga", 0.5, 0.5, 0.492], ["Ga", 0.6667, 0.8333, 0.492], ["Ga", 0.5, 0.0, 0.492], ["Ga", 0.6667, 0.3333, 0.492], ["Ga", 0.8333, 0.6667, 0.492], ["Ga", 0.8333, 0.1667, 0.492], ["N", 0.1667, 0.6667, 0.4782], ["N", 0.3333, 1.0, 0.4782], ["N", 0.1667, 0.1667, 0.4782], ["N", 0.3333, 0.5, 0.4782], ["N", 0.5, 0.8333, 0.4782], ["N", 0.5, 0.3333, 0.4782], ["N", 0.6667, 0.6667, 0.4782], ["N", 0.8333, 1.0, 0.4782], ["N", 0.6667, 0.1667, 0.4782], ["N", 0.8333, 0.5, 0.4782], ["N", 0.0, 0.8333, 0.4782], ["N", 1.0, 0.3333, 0.4782], ["Ga", 0.1667, 0.6667, 0.4361], ["Ga", 0.3333, 1.0, 0.4361], ["Ga", 0.1667, 0.1667, 0.4361], ["Ga", 0.3333, 0.5, 0.4361], ["Ga", 0.5, 0.8333, 0.4361], ["Ga", 0.5, 0.3333, 0.4361], ["Ga", 0.6667, 0.6667, 0.4361], ["Ga", 0.8333, 1.0, 0.4361], ["Ga", 0.6667, 0.1667, 0.4361], ["Ga", 0.8333, 0.5, 0.4361], ["Ga", 0.0, 0.8333, 0.4361], ["Ga", 1.0, 0.3333, 0.4361], ["N", 0.0, 0.5, 0.4223], ["N", 0.1667, 0.8333, 0.4223], ["N", 0.0, 0.0, 0.4223], ["N", 0.1667, 0.3333, 0.4223], ["N", 0.3333, 0.6667, 0.4223], ["N", 0.3333, 0.1667, 0.4223], ["N", 0.5, 0.5, 0.4223], ["N", 0.6667, 0.8333, 0.4223], ["N", 0.5, 0.0, 0.4223], ["N", 0.6667, 0.3333, 0.4223], ["N", 0.8333, 0.6667, 0.4223], ["N", 0.8333, 0.1667, 0.4223], ["Ga", 0.0, 0.5, 0.3802], ["Ga", 0.1667, 0.8333, 0.3802], ["Ga", 0.0, 0.0, 0.3802], ["Ga", 0.1667, 0.3333, 0.3802], ["Ga", 0.3333, 0.6667, 0.3802], ["Ga", 0.3333, 0.1667, 0.3802], ["Ga", 0.5, 0.5, 0.3802], ["Ga", 0.6667, 0.8333, 0.3802], ["Ga", 0.5, 0.0, 0.3802], ["Ga", 0.6667, 0.3333, 0.3802], ["Ga", 0.8333, 0.6667, 0.3802], ["Ga", 0.8333, 0.1667, 0.3802], ["N", 0.1667, 0.6667, 0.3664], ["N", 0.3333, 1.0, 0.3664], ["N", 0.1667, 0.1667, 0.3664], ["N", 0.3333, 0.5, 0.3664], ["N", 0.5, 0.8333, 0.3664], ["N", 0.5, 0.3333, 0.3664], ["N", 0.6667, 0.6667, 0.3664], ["N", 0.8333, 1.0, 0.3664], ["N", 0.6667, 0.1667, 0.3664], ["N", 0.8333, 0.5, 0.3664], ["N", 0.0, 0.8333, 0.3664], ["N", 1.0, 0.3333, 0.3664], ["H", 0.3333, 1.0, 0.3445], ["H", 0.1667, 0.1667, 0.3445], ["H", 0.3333, 0.5, 0.3445], ["H", 0.5, 0.8333, 0.3445], ["H", 0.6667, 0.6667, 0.3445], ["H", 0.6667, 0.1667, 0.3445], ["H", 0.8333, 0.5, 0.3445], ["H", 0.0, 0.8333, 0.3445], ["H", 1.0, 0.3333, 0.3445], ["Ga", 0.0028, 0.5008, 0.0008], ["Ga", 0.1686, 0.8402, 0.0015], ["Ga", 0.0002, 0.0021, 0.0014], ["Ga", 0.1748, 0.3329, 0.9984], ["Ga", 0.3302, 0.6686, 0.9985], ["Ga", 0.3333, 0.1668, 0.0028], ["Ga", 0.5076, 0.5079, 0.0019], ["Ga", 0.6748, 0.8398, 0.9988], ["Ga", 0.5006, 0.0007, 0.9987], ["Ga", 0.6636, 0.3365, 0.9995], ["Ga", 0.8398, 0.67, 0.9996], ["Ga", 0.8372, 0.1681, 0.0002], ["N", 0.1673, 0.6699, 0.014], ["N", 0.3398, 0.0044, 0.0152], ["N", 0.1667, 0.1679, 0.0148], ["N", 0.3364, 0.5051, 0.0125], ["N", 0.5016, 0.8321, 0.0118], ["N", 0.5001, 0.3371, 0.0148], ["N", 0.6754, 0.6751, 0.014], ["N", 0.8341, 0.003, 0.0155], ["N", 0.6684, 0.1702, 0.0119], ["N", 0.8342, 0.4981, 0.0134], ["N", 0.0017, 0.8373, 0.0146], ["N", 0.0071, 0.3342, 0.0129], ["Ga", 0.167, 0.6672, 0.0558], ["Ga", 0.3346, 0.0004, 0.0563], ["Ga", 0.166, 0.1669, 0.0562], ["Ga", 0.3332, 0.5007, 0.0553], ["Ga", 0.5004, 0.8329, 0.0548], ["Ga", 0.5003, 0.3338, 0.0563], ["Ga", 0.669, 0.6691, 0.0557], ["Ga", 0.8331, 1.0, 0.0563], ["Ga", 0.6666, 0.167, 0.0549], ["Ga", 0.8333, 0.4997, 0.0555], ["Ga", 0.9999, 0.8338, 0.0561], ["Ga", 0.0012, 0.3329, 0.0553], ["N", 0.0, 0.5, 0.0697], ["N", 0.1667, 0.8333, 0.0697], ["N", 0.0, 0.0, 0.0697], ["N", 0.1667, 0.3333, 0.0697], ["N", 0.3333, 0.6667, 0.0697], ["N", 0.3333, 0.1667, 0.0697], ["N", 0.5, 0.5, 0.0697], ["N", 0.6667, 0.8333, 0.0697], ["N", 0.5, 0.0, 0.0697], ["N", 0.6667, 0.3333, 0.0697], ["N", 0.8333, 0.6667, 0.0697], ["N", 0.8333, 0.1667, 0.0697], ["Ga", 0.0, 0.5, 0.1118], ["Ga", 0.1667, 0.8333, 0.1118], ["Ga", 0.0, 0.0, 0.1118], ["Ga", 0.1667, 0.3333, 0.1118], ["Ga", 0.3333, 0.6667, 0.1118], ["Ga", 0.3333, 0.1667, 0.1118], ["Ga", 0.5, 0.5, 0.1118], ["Ga", 0.6667, 0.8333, 0.1118], ["Ga", 0.5, 0.0, 0.1118], ["Ga", 0.6667, 0.3333, 0.1118], ["Ga", 0.8333, 0.6667, 0.1118], ["Ga", 0.8333, 0.1667, 0.1118], ["N", 0.1667, 0.6667, 0.1255], ["N", 0.3333, 1.0, 0.1255], ["N", 0.1667, 0.1667, 0.1255], ["N", 0.3333, 0.5, 0.1255], ["N", 0.5, 0.8333, 0.1255], ["N", 0.5, 0.3333, 0.1255], ["N", 0.6667, 0.6667, 0.1255], ["N", 0.8333, 1.0, 0.1255], ["N", 0.6667, 0.1667, 0.1255], ["N", 0.8333, 0.5, 0.1255], ["N", 0.0, 0.8333, 0.1255], ["N", 1.0, 0.3333, 0.1255], ["Ga", 0.1667, 0.6667, 0.1677], ["Ga", 0.3333, 1.0, 0.1677], ["Ga", 0.1667, 0.1667, 0.1677], ["Ga", 0.3333, 0.5, 0.1677], ["Ga", 0.5, 0.8333, 0.1677], ["Ga", 0.5, 0.3333, 0.1677], ["Ga", 0.6667, 0.6667, 0.1677], ["Ga", 0.8333, 1.0, 0.1677], ["Ga", 0.6667, 0.1667, 0.1677], ["Ga", 0.8333, 0.5, 0.1677], ["Ga", 0.0, 0.8333, 0.1677], ["Ga", 1.0, 0.3333, 0.1677], ["N", 0.0, 0.5, 0.1814], ["N", 0.1667, 0.8333, 0.1814], ["N", 0.0, 0.0, 0.1814], ["N", 0.1667, 0.3333, 0.1814], ["N", 0.3333, 0.6667, 0.1814], ["N", 0.3333, 0.1667, 0.1814], ["N", 0.5, 0.5, 0.1814], ["N", 0.6667, 0.8333, 0.1814], ["N", 0.5, 0.0, 0.1814], ["N", 0.6667, 0.3333, 0.1814], ["N", 0.8333, 0.6667, 0.1814], ["N", 0.8333, 0.1667, 0.1814], ["Ga", 0.0, 0.5, 0.2235], ["Ga", 0.1667, 0.8333, 0.2235], ["Ga", 0.0, 0.0, 0.2235], ["Ga", 0.1667, 0.3333, 0.2235], ["Ga", 0.3333, 0.6667, 0.2235], ["Ga", 0.3333, 0.1667, 0.2235], ["Ga", 0.5, 0.5, 0.2235], ["Ga", 0.6667, 0.8333, 0.2235], ["Ga", 0.5, 0.0, 0.2235], ["Ga", 0.6667, 0.3333, 0.2235], ["Ga", 0.8333, 0.6667, 0.2235], ["Ga", 0.8333, 0.1667, 0.2235], ["N", 0.1667, 0.6667, 0.2373], ["N", 0.3333, 1.0, 0.2373], ["N", 0.1667, 0.1667, 0.2373], ["N", 0.3333, 0.5, 0.2373], ["N", 0.5, 0.8333, 0.2373], ["N", 0.5, 0.3333, 0.2373], ["N", 0.6667, 0.6667, 0.2373], ["N", 0.8333, 1.0, 0.2373], ["N", 0.6667, 0.1667, 0.2373], ["N", 0.8333, 0.5, 0.2373], ["N", 0.0, 0.8333, 0.2373], ["N", 1.0, 0.3333, 0.2373], ["H", 0.3333, 1.0, 0.2593], ["H", 0.1667, 0.1667, 0.2593], ["H", 0.3333, 0.5, 0.2593], ["H", 0.5, 0.8333, 0.2593], ["H", 0.6667, 0.6667, 0.2593], ["H", 0.6667, 0.1667, 0.2593], ["H", 0.8333, 0.5, 0.2593], ["H", 0.0, 0.8333, 0.2593], ["H", 1.0, 0.3333, 0.2593], ["O", 0.254, 0.609, 0.6401], ["O", 0.0981, 0.4216, 0.7583], ["O", 0.2118, 0.6891, 0.7532], ["O", 0.2362, 0.8275, 0.6423], ["O", 0.8097, 0.1685, 0.7429], ["O", 0.0887, 0.8649, 0.7303], ["O", 0.9361, 0.4833, 0.6444], ["P", 0.8526, 0.0159, 0.9494], ["O", 0.8238, 0.1937, 0.6405], ["Ta", 0.9126, 0.4802, 0.6846], ["O", 0.0122, 0.9819, 0.6442], ["O", 0.5743, 0.3795, 0.833], ["P", 0.1481, 0.5755, 0.9409], ["O", 0.9597, 0.4891, 0.8404], ["O", 0.1931, 0.8785, 0.9639], ["O", 0.0257, 0.2967, 0.8731], ["O", 0.7164, 0.6033, 0.8027], ["P", 0.5879, 0.4428, 0.9436], ["O", 0.208, 0.3286, 0.8041], ["Ta", 0.885, 0.0933, 0.8762], ["O", 0.7375, 0.5025, 0.682], ["O", 0.3302, 0.5707, 0.7792], ["O", 0.4151, 0.3556, 0.6902], ["P", 0.237, 0.0021, 0.7216], ["O", 0.9077, 0.4827, 0.8993], ["Ta", 0.2032, 0.1602, 0.7811], ["O", 0.9836, 0.0184, 0.9623], ["O", 0.0295, 0.4823, 0.9617], ["O", 0.3803, 0.7793, 0.6784], ["O", 0.1523, 0.4907, 0.9158], ["P", 0.9472, 0.7585, 0.7172], ["O", 0.8808, 0.6635, 0.9623], ["O", 0.4043, 0.8525, 0.8466], ["O", 0.1155, 0.6878, 0.9287], ["O", 0.7207, 0.8795, 0.9596], ["O", 0.4675, 0.4906, 0.8058], ["O", 0.0542, 0.7284, 0.8177], ["O", 0.5924, 0.0266, 0.6592], ["O", 0.3147, 0.167, 0.644], ["O", 0.9336, 0.7931, 0.7792], ["O", 0.5382, 0.4992, 0.64], ["P", 0.9942, 0.561, 0.811], ["O", 0.8221, 0.7529, 0.7307], ["O", 0.9383, 0.7798, 0.904], ["O", 0.0541, 0.1558, 0.7625], ["O", 0.7482, 0.1243, 0.8768], ["O", 0.7133, 0.8343, 0.8088], ["P", 0.4243, 0.2482, 0.8397], ["O", 0.0787, 0.0437, 0.8716], ["O", 0.9578, 0.8148, 0.6849], ["O", 0.8692, 0.0286, 0.9171], ["O", 0.1372, 0.5677, 0.8027], ["O", 0.6191, 0.2457, 0.6387], ["P", 0.008, 0.8338, 0.8076], ["Ta", 0.7302, 0.747, 0.7714], ["O", 0.5747, 0.6257, 0.7558], ["Ta", 0.3253, 0.9028, 0.936], ["P", 0.305, 0.8149, 0.8701], ["O", 0.5759, 0.7887, 0.6382], ["P", 0.6961, 0.1847, 0.6564], ["O", 0.1883, 0.0657, 0.6975], ["O", 0.1198, 0.6427, 0.6807], ["O", 0.2889, 0.6612, 0.9577], ["O", 0.5665, 0.5394, 0.9639], ["O", 0.8194, 0.7288, 0.641], ["O", 0.1732, 0.3061, 0.6454], ["P", 0.1891, 0.5706, 0.7705], ["O", 0.9027, 0.0613, 0.8318], ["O", 0.9386, 0.6181, 0.7159], ["O", 0.3393, 0.2803, 0.8616], ["O", 0.3546, 0.2056, 0.8102], ["O", 0.9819, 0.3889, 0.7064], ["O", 0.2159, 0.8901, 0.8722], ["O", 0.7491, 0.2708, 0.6835], ["O", 0.4238, 0.1262, 0.8547], ["O", 0.7903, 0.9022, 0.6711], ["O", 0.3168, 0.1671, 0.9637], ["P", 0.2892, 0.2557, 0.9426], ["O", 0.8917, 0.5055, 0.7881], ["O", 0.365, 0.826, 0.9017], ["O", 0.1909, 0.6516, 0.8689], ["O", 0.4411, 0.356, 0.9285], ["O", 0.583, 0.3648, 0.7775], ["Ta", 0.5772, 0.8416, 0.6763], ["O", 0.2364, 0.3403, 0.9595], ["P", 0.8134, 0.9019, 0.8338], ["Ta", 0.2488, 0.0839, 0.8817], ["O", 0.3356, 0.3505, 0.7614], ["O", 0.2623, 0.0885, 0.7495], ["O", 0.6897, 0.5193, 0.9196], ["O", 0.8449, 0.1438, 0.961], ["O", 0.63, 0.3487, 0.9601], ["Ta", 0.2397, 0.229, 0.6735], ["O", 0.2044, 0.1839, 0.9164], ["O", 0.6461, 0.9524, 0.7116], ["O", 0.9143, 0.8334, 0.8326], ["O", 0.3374, 0.0506, 0.9163], ["O", 0.1292, 0.9822, 0.8043], ["Ta", 0.0406, 0.4719, 0.8777], ["O", 0.7596, 0.8778, 0.8643], ["O", 0.9087, 0.0632, 0.715], ["O", 0.5658, 0.6707, 0.6901], ["O", 0.4809, 0.9774, 0.9596], ["P", 0.8908, 0.8594, 0.6603], ["Ta", 0.5776, 0.5138, 0.6781], ["P", 0.2427, 0.7134, 0.6608], ["O", 0.345, 0.9712, 0.7133], ["P", 0.7735, 0.0228, 0.732], ["O", 0.7469, 0.9235, 0.7567], ["Ta", 0.0172, 0.2654, 0.7312], ["P", 0.5956, 0.4546, 0.8013], ["O", 0.149, 0.2811, 0.7046], ["Ta", 0.9021, 0.6335, 0.9232], ["P", 0.335, 0.436, 0.7872]]}, "definitions": "The barrier for holes is the channel's valence edge less the insulator's, and that for electrons is the insulator's conduction edge less the channel's. By our own rule, the glass's valence edge passes over one filled level for every 20 anions, which in oxides usually puts it 0.2 to 0.7 eV under the highest, and with nitrogen can put it further. Its conduction edge passes over up to as many empty levels that are spread over fewer than ten atoms.", "notes_on_the_results": {"known_limit": "Against 12 measured cases on GaN and SiC, ten of this method's conduction edges were within about 0.8 eV, as often high as low. MgO's was about 3 eV too low, and that of an oxide of Al and Ti 1.5 eV too high. So a change in the barrier for electrons between insulators was no better than predicting none. "}, "run_times": ["r²SCAN and HSE06 on the channel's crystal (4 atoms): 11 s on 16 vCPUs (Intel Xeon).", "melt, quench and vibrations of the glass with PET-MAD, 6 runs (105 atoms): 1,530 to 1,684 s each on 4 vCPUs (AMD EPYC).", "r²SCAN relaxation of the glass in the DFT code, 6 runs (105 atoms): 184 to 747 s each on 16 vCPUs (AMD EPYC).", "levels of the glass in the DFT code, once with HSE06 and twice with dielectric-dependent PBE0, 6 runs (105 atoms): 225 to 333 s each on 16 vCPUs (AMD EPYC).", "melt and quench of the insulator on the channel with PET-MAD, 10 runs (282 atoms): 1,010 to 1,637 s each on 16 vCPUs (AMD EPYC, Intel Xeon).", "r²SCAN relaxation of the stack in the DFT code, 10 runs (372 atoms): 543 to 917 s each on 16 vCPUs (AMD EPYC)."]}